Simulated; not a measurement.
{"material": "amorphous SiO₂/largely crystalline HfO₂ with an oxide layer of 75% Pb and 25% Ce", "family": "dipole layers between amorphous silica and largely crystalline hafnia", "design": {"dopant": "Pb", "codopant": "Ce", "share": 25}, "added_cations_1e14_per_cm2": {"Ce": 1.81, "Pb": 5.44}, "method": "Learned potentials made this structure. NEP89 quenched the two films, and PET-MAD relaxed them, and then, with every mass set to 25 u, melted the middle of the stack at 5000 K, held it at 3200 K for 4.5 ps, cooled it to 1400 K in 9 ps and then to 100 K, and relaxed it. r²SCAN at 500 eV (PAW, Γ point, dipole correction) then relaxed it for up to 12 steps, towards 0.12 eV/Å. Atoms tagged 0 stayed where the potentials put them, and those tagged 2 moved as one body. The undoped stacks' and crystalline oxides' values were calculated beforehand in the DFT code, with the same PAW files. A threshold shift is the vacuum step of a blank, which is the same stack with a layer of HfO₂, less this stack's.", "check_against_measurements": "This method missed its check: for six elements, differences between mean shifts were 0.32 V off, where 0.25 was allowed and predicting no change gives 0.44. That supports a large change's direction, and not its size. The other quantities are unchecked. No measured shift was compared for Ce. No measured shift was compared for Pb.", "limits": "There is no silicon channel, gate metal or fixed charge, and the layer was put at the interface by hand. The potentials have no explicit long-range electrostatics. PET-MAD's energies favour large dipoles more than r²SCAN's do, so it probably exaggerates differences between layers. The slab's free faces can set its gap. The melt's height is fixed by an assumed volume for each oxide, which the added thickness mostly repeats.", "note": "This is one small glass. Its step scatters from glass to glass by 0.6 to 1.2 V, depending on the layer, so only the mean of many is a prediction. A state's shares are as the DFT code divides it among the atoms, and another division would give other shares.", "zero_of_the_shifts": "The blank only adds HfO₂ to HfO₂, which should shift nothing, yet its vacuum step lies 0.26 ± 0.05 V from that of the stack with no layer, for an unknown cause. So the zero of these shifts is unsure by about that much, and those from the blank were mostly more negative than the measured ones.", "threshold_shift_of_all_cells_V": {"mean": -0.707, "standard_error": 0.065, "cells": 122, "mean_from_the_stack_with_no_layer": -0.448}, "left_out_of_the_mean_because": "the gap was under 0.2 eV", "r2SCAN": {"vacuum_step_hafnia_less_silica_eV": 0.754, "slab_gap_eV": 0.061, "highest_filled_state_shares": {"O": 0.86, "Si": 0.06, "Hf": 0.04, "Pb": 0.05, "Ce": 0.01}, "lowest_empty_state_shares": {"O": 0.46, "Si": 0.38, "Hf": 0.0, "Pb": 0.14, "Ce": 0.01}, "threshold_shift_V": -2.583, "largest_force_left_eV_per_angstrom": 0.81, "dopants": {"Ce": {"effective_coordination_number": 5.19, "oxygen_bond_angstrom": 2.21, "share_of_its_oxygens_on_Si": 0.36, "share_of_its_oxygens_on_Hf": 0.55}, "Pb": {"effective_coordination_number": 3.45, "oxygen_bond_angstrom": 2.316, "share_of_its_oxygens_on_Si": 0.44, "share_of_its_oxygens_on_Hf": 0.44}}, "Si_O_Si_bridges": 42, "oxygens_on_one_Si": 11, "O_O_bonds": 0}, "structure_from_the_learned_potentials": {"cell_angstrom": [10.5, 10.5, 29.0], "elements": "O O Si O O Si O O O O Si Si O Si O O Si Si Si O Si O O O Si Si O O O O Si Si O O O O Si O O O O O Si O Si Si O Si O O O O Si O O O O O O O O Si O Si Si Si O O Si O O O O O Hf O O O O O O Hf Hf Hf Hf O Hf Hf O O O O O O O Hf O Hf O O O O O O Hf O Hf Hf O O Hf O Hf O O O O O Hf Hf Hf O O Hf O O O Hf O O O Hf Hf O O Hf O O O O Hf Hf O O Pb O Pb O Ce Pb O O O Pb O Pb O Pb O O Ce O", "tags": "100111001101111001110010100101000110100000010100001100010110011111110101211221212111122111112222212112211222112221221111111122221112212212112222111111111111111111", "positions_angstrom": [[5.672, 2.331, 16.307], [4.109, 6.675, 7.215], [1.584, 4.051, 7.738], [8.572, 7.606, 11.234], [6.668, 4.898, 11.128], [5.157, 0.918, 15.611], [2.352, 7.379, 5.462], [8.678, 5.124, 7.355], [4.602, 9.83, 9.925], [8.3, 3.8, 9.326], [1.629, 8.667, 6.182], [5.506, 4.753, 12.304], [0.047, 5.778, 10.859], [1.777, 8.637, 9.432], [0.623, 6.613, 15.747], [1.655, 8.47, 7.808], [7.398, 9.168, 8.271], [4.376, 8.44, 10.759], [7.307, 8.602, 11.095], [5.403, 7.778, 14.161], [3.836, 0.393, 6.04], [2.869, 3.189, 7.27], [5.887, 7.819, 10.844], [0.127, 3.354, 7.574], [4.164, 7.267, 13.344], [7.943, 5.652, 5.991], [7.91, 9.407, 5.171], [0.57, 8.277, 10.46], [6.96, 10.434, 7.351], [3.12, 7.733, 9.873], [5.672, 6.67, 7.635], [6.789, 10.482, 5.73], [5.194, 10.15, 5.49], [2.114, 10.236, 9.493], [4.501, 6.014, 12.304], [5.534, 3.272, 6.396], [10.158, 7.228, 11.443], [0.074, 8.82, 5.694], [6.182, 8.06, 8.33], [6.534, 6.389, 6.303], [7.602, 4.289, 5.119], [2.514, 9.981, 5.788], [3.943, 3.288, 6.04], [10.382, 7.273, 13.074], [9.007, 8.393, 5.897], [10.205, 6.225, 14.391], [3.984, 0.674, 7.645], [2.973, 6.073, 6.209], [8.116, 2.613, 7.022], [3.692, 1.853, 5.286], [5.452, 10.029, 16.436], [1.476, 0.981, 18.151], [9.042, 3.619, 7.87], [3.614, 4.779, 5.386], [7.008, 1.477, 5.086], [2.894, 6.795, 14.214], [8.846, 6.849, 5.344], [3.762, 8.478, 12.247], [6.134, 4.421, 13.713], [8.65, 8.45, 7.495], [5.913, 5.393, 8.603], [3.585, 0.376, 9.214], [7.044, 9.541, 12.368], [6.742, 0.597, 12.78], [4.998, 2.346, 10.782], [6.74, 4.337, 9.61], [1.494, 4.633, 18.162], [5.871, 2.966, 9.562], [7.038, 2.917, 5.856], [7.677, 9.548, 9.793], [1.665, 5.462, 6.96], [3.672, 1.737, 10.074], [0.641, 6.194, 23.908], [6.787, 4.291, 18.05], [2.865, 4.499, 19.737], [8.281, 7.936, 21.899], [5.561, 0.94, 22.094], [8.521, 3.129, 14.989], [8.326, 2.684, 23.854], [4.192, 9.675, 20.219], [0.636, 2.694, 23.913], [5.488, 9.734, 18.526], [2.841, 7.944, 19.755], [0.218, 6.233, 18.614], [5.502, 6.205, 18.397], [0.634, 9.697, 23.914], [7.033, 4.435, 23.481], [8.042, 7.972, 19.75], [6.919, 2.719, 20.018], [4.164, 0.971, 18.313], [6.933, 9.682, 20.053], [4.202, 2.708, 20.224], [8.281, 4.433, 21.896], [8.326, 9.681, 23.86], [5.56, 4.44, 22.091], [1.783, 7.946, 23.485], [0.311, 0.942, 22.097], [2.807, 0.974, 19.764], [3.031, 7.951, 21.898], [1.693, 2.759, 19.923], [9.449, 9.705, 20.22], [8.281, 0.932, 21.901], [5.56, 7.943, 22.093], [1.472, 7.882, 18.15], [5.501, 2.638, 18.492], [0.309, 7.945, 22.098], [4.445, 2.691, 22.38], [7.032, 7.936, 23.484], [5.98, 0.664, 14.2], [4.202, 6.209, 20.214], [1.781, 0.945, 23.488], [8.33, 6.18, 23.854], [9.696, 2.69, 22.382], [0.438, 9.812, 16.388], [5.884, 2.688, 23.908], [3.077, 9.696, 23.858], [8.176, 1.25, 12.997], [9.452, 2.73, 20.222], [8.073, 4.409, 19.736], [0.199, 9.709, 18.469], [0.254, 2.791, 18.473], [0.406, 4.8, 13.962], [6.683, 8.039, 18.168], [8.083, 0.95, 19.781], [3.032, 4.443, 21.895], [3.082, 6.195, 23.849], [3.079, 2.698, 23.857], [9.698, 6.189, 22.382], [9.463, 4.51, 18.25], [3.584, 1.046, 15.234], [4.511, 3.546, 11.751], [9.694, 9.692, 22.386], [7.03, 0.935, 23.485], [6.698, 0.924, 18.32], [5.888, 6.189, 23.905], [4.449, 6.192, 22.376], [9.455, 6.186, 20.25], [0.31, 4.44, 22.097], [1.651, 6.239, 20.076], [1.676, 9.695, 19.912], [1.786, 4.443, 23.483], [4.444, 9.692, 22.384], [5.883, 9.688, 23.912], [3.032, 0.949, 21.902], [8.712, 0.899, 15.253], [5.998, 6.145, 16.388], [9.69, 3.048, 12.924], [4.169, 7.895, 18.212], [1.523, 1.085, 15.781], [2.065, 5.062, 10.546], [0.633, 2.83, 16.467], [8.652, 6.078, 14.839], [9.471, 0.993, 18.281], [6.982, 8.119, 15.568], [4.257, 4.462, 18.26], [2.308, 8.245, 15.956], [0.224, 1.411, 14.13], [2.091, 4.738, 15.484], [6.939, 6.16, 19.854], [5.843, 1.268, 11.609], [7.136, 4.46, 15.668], [9.457, 7.95, 18.303]]}, "structure_after_r2SCAN": {"cell_angstrom": [10.5, 10.5, 29.0], "elements": "O O Si O O Si O O O O Si Si O Si O O Si Si Si O Si O O O Si Si O O O O Si Si O O O O Si O O O O O Si O Si Si O Si O O O O Si O O O O O O O O Si O Si Si Si O O Si O O O O O Hf O O O O O O Hf Hf Hf Hf O Hf Hf O O O O O O O Hf O Hf O O O O O O Hf O Hf Hf O O Hf O Hf O O O O O Hf Hf Hf O O Hf O O O Hf O O O Hf Hf O O Hf O O O O Hf Hf O O Pb O Pb O Ce Pb O O O Pb O Pb O Pb O O Ce O", "tags": "100111001101111001110010100101000110100000010100001100010110011111110101211221212111122111112222212112211222112221221111111122221112212212112222111111111111111111", "positions_angstrom": [[6.109, 2.764, 15.912], [4.109, 6.675, 7.215], [1.584, 4.051, 7.738], [8.644, 7.692, 11.34], [6.738, 4.934, 11.068], [5.661, 1.371, 15.152], [2.352, 7.379, 5.462], [8.678, 5.124, 7.355], [4.639, 9.961, 9.965], [8.342, 3.804, 9.332], [1.629, 8.667, 6.182], [5.597, 4.766, 12.236], [0.084, 5.955, 10.699], [1.815, 8.745, 9.406], [1.101, 6.826, 15.423], [1.655, 8.47, 7.808], [7.398, 9.168, 8.271], [4.451, 8.567, 10.78], [7.377, 8.671, 11.131], [6.285, 7.54, 13.437], [3.836, 0.393, 6.04], [2.869, 3.189, 7.27], [5.954, 7.925, 10.797], [0.127, 3.354, 7.574], [4.745, 7.315, 13.252], [7.943, 5.652, 5.991], [7.91, 9.407, 5.171], [0.53, 8.481, 10.331], [6.96, 10.434, 7.351], [3.141, 7.921, 9.975], [5.672, 6.67, 7.635], [6.789, 10.482, 5.73], [5.194, 10.15, 5.49], [2.126, 10.347, 9.432], [4.512, 5.992, 12.263], [5.534, 3.272, 6.396], [10.245, 7.401, 11.309], [0.074, 8.82, 5.694], [6.182, 8.06, 8.33], [6.534, 6.389, 6.303], [7.602, 4.289, 5.119], [2.514, 9.981, 5.788], [3.943, 3.288, 6.04], [10.828, 7.482, 12.852], [9.007, 8.393, 5.897], [10.826, 6.334, 14.055], [3.984, 0.674, 7.645], [2.973, 6.073, 6.209], [8.116, 2.613, 7.022], [3.692, 1.853, 5.286], [5.919, 10.426, 15.882], [2.008, 1.279, 17.572], [9.042, 3.619, 7.87], [3.614, 4.779, 5.386], [7.008, 1.477, 5.086], [3.887, 7.014, 14.591], [8.846, 6.849, 5.344], [4.033, 8.54, 12.356], [6.253, 4.476, 13.63], [8.65, 8.45, 7.495], [5.913, 5.393, 8.603], [3.603, 0.455, 9.215], [7.229, 9.748, 12.308], [7.169, 0.873, 12.405], [5.068, 2.405, 10.672], [6.781, 4.363, 9.563], [2.108, 5.07, 17.52], [5.873, 3.035, 9.422], [7.038, 2.917, 5.856], [7.744, 9.547, 9.773], [1.665, 5.462, 6.96], [3.689, 1.836, 10.038], [1.202, 6.613, 23.346], [7.387, 4.576, 17.543], [3.416, 4.916, 19.189], [8.842, 8.355, 21.338], [6.121, 1.359, 21.533], [9.038, 3.08, 14.57], [8.886, 3.103, 23.292], [4.723, 10.099, 19.653], [1.196, 3.114, 23.352], [6.02, 10.134, 17.983], [3.388, 8.364, 19.218], [0.753, 6.633, 18.005], [6.017, 6.651, 17.878], [1.194, 10.116, 23.353], [7.594, 4.854, 22.919], [8.58, 8.358, 19.204], [7.457, 3.11, 19.554], [4.682, 1.373, 17.774], [7.465, 10.068, 19.492], [4.707, 3.131, 19.674], [8.842, 4.852, 21.334], [8.886, 10.1, 23.298], [6.121, 4.859, 21.529], [2.344, 8.365, 22.924], [0.871, 1.361, 21.536], [3.334, 1.357, 19.23], [3.592, 8.37, 21.337], [2.222, 3.164, 19.275], [9.972, 10.133, 19.652], [8.842, 1.351, 21.34], [6.121, 8.362, 21.531], [2.037, 8.353, 17.545], [6.03, 3.027, 18.05], [0.869, 8.364, 21.537], [5.006, 3.11, 21.818], [7.592, 8.355, 22.922], [6.66, 1.288, 13.865], [4.731, 6.61, 19.653], [2.342, 1.364, 22.927], [8.891, 6.599, 23.292], [10.257, 3.108, 21.821], [0.637, 10.196, 15.908], [6.445, 3.107, 23.346], [3.637, 10.116, 23.297], [8.659, 1.403, 12.237], [10.006, 3.135, 19.637], [8.651, 4.8, 19.208], [0.706, 10.099, 18.001], [0.761, 3.155, 17.881], [1.267, 5.103, 13.472], [7.254, 8.454, 17.571], [8.607, 1.363, 19.245], [3.593, 4.862, 21.333], [3.642, 6.614, 23.288], [3.64, 3.117, 23.295], [10.259, 6.608, 21.82], [10.054, 4.89, 17.674], [4.131, 1.547, 14.642], [4.615, 3.549, 11.716], [10.255, 10.111, 21.824], [7.591, 1.354, 22.924], [7.232, 1.333, 17.78], [6.449, 6.608, 23.343], [5.009, 6.611, 21.815], [9.996, 6.574, 19.656], [0.871, 4.859, 21.535], [2.185, 6.656, 19.456], [2.199, 10.085, 19.417], [2.347, 4.862, 22.922], [5.005, 10.111, 21.822], [6.444, 10.107, 23.35], [3.592, 1.368, 21.34], [9.25, 0.823, 14.938], [6.612, 6.454, 15.933], [10.093, 2.995, 12.654], [4.749, 8.316, 17.705], [2.089, 1.346, 15.277], [1.924, 4.931, 11.317], [1.282, 3.176, 15.868], [9.296, 5.991, 14.401], [9.986, 1.423, 17.694], [7.513, 8.287, 15.085], [4.818, 4.872, 17.699], [2.462, 8.608, 15.332], [0.64, 1.379, 13.696], [3.04, 4.834, 15.321], [7.48, 6.56, 19.278], [6.039, 1.343, 11.348], [7.661, 4.607, 15.3], [10.009, 8.338, 17.76]]}, "run_times": ["melt and quench of 2 cells with the learned potential PET-MAD, 64 runs (162 atoms): 2,190 to 7,304 s each on 4 vCPUs (AMD EPYC, Intel Xeon).", "r²SCAN relaxation, 128 runs (162 atoms): 320 to 14,587 s each on 16 vCPUs (AMD EPYC, Intel Xeon).", "HSE06 single point, 3 runs (162 atoms): 591 to 923 s each on 16 vCPUs (AMD EPYC)."]}